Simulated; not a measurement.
{"material": "amorphous Hf₅₅Al₁₇Ti₁₅Sr₁₃ oxide", "family": "amorphous high-κ oxides", "design": {"base": "Hf", "second": "Ti", "second_percent": 15, "third": "Al", "third_percent": 17, "fourth": "Sr", "fourth_percent": 13, "nitrogen": 0}, "nominal_atomic_percent": {"Al": 6.1, "Hf": 19.75, "O": 64.09, "Sr": 4.67, "Ti": 5.39}, "method": "One cell of this glass, which learned potentials quenched from the melt and DFT then relaxed. One cell's values scatter about the glass's. Springs kept the hot anions from pairing. So fast a quench leaves more disorder than a real glass has, and the composition may really crystallise or unmix. VASP then calculated the cells in r²SCAN+rVV10 at one k-point, without spin. A cell counts as relaxed if no force is over 0.15 eV/Å. A learned potential proposes how the ions follow a strain or a field, and directions in which it slides are pinned. That can leave one cell's modulus a fifth too high. The moduli are Voigt's averages, an upper bound. Neighbours are counted within 1.32 times the cation's usual distance to its three nearest anions, and their means are over the cations. The mean bond length averages each kind of bond's median. The formation energy is from the elements' crystals and molecules, whose runs had their own cutoff and k-meshes, with no correction. The electrons' responses are plain r²SCAN's. The spectrum is of independent electrons on a finer mesh, with the empty bands raised by HSE06's shift. Tauc's line is fitted where α is 30,000 to 200,000 per cm, and no gap is given where it ends well below the cells' lowest transitions. The index is at 633 nm, from ε∞ in a finite field, with that spectrum's dispersion.", "check_against_measurements": {"summary": "Against measurements on dense films and bulk glasses of oxides and oxynitrides, this method's mean error, and its root-mean-square error in a change, were: density 1% low and 5% (45 cases); Young's modulus 18% low and 21% (29 cases); index 1% high and 3% (34 cases); dielectric constant κ 3% low and 37% (76 cases); Tauc gap 13% low and 23% (31 cases, and 1 with no value). Over amorphous materials of all sorts, they were 1% high and 2% for 50 bond lengths, and 1% high and 13% for 53 coordination numbers. No formation energy or thermal conductivity was compared.", "properties": {"density": {"bar": "met", "least_change_taken_as_resolved": "12%"}, "Young's modulus": {"bar": "missed, with an error in a change of 21% (23% among films), against a bar of 11% and 64% for predicting no change", "least_change_taken_as_resolved": "26%"}, "refractive index": {"bar": "missed, with an error in a change of 4.1% among films, against a bar of 3.5% and 19% for predicting no change", "least_change_taken_as_resolved": "7%"}, "dielectric constant κ": {"bar": "missed, with an error in a change of 37% (45% among films), against a bar of 15% and 90% for predicting no change", "least_change_taken_as_resolved": "57%"}, "Tauc gap": {"bar": "missed, with an error in a change of 23%, against a bar of 9% and 39% for predicting no change", "least_change_taken_as_resolved": "26%"}, "mean bond length": {"bar": "missed, with an error in a change of 2.7% among films, against a bar of 2% and 22% for predicting no change", "least_change_taken_as_resolved": "4%"}, "mean coordination number": {"bar": "missed, with an error in a change of 13% (15% among films), against a bar of 10% and 69% for predicting no change", "least_change_taken_as_resolved": "17%"}}}, "atoms_in_the_cell": {"Al": 6, "Hf": 20, "O": 64, "Sr": 5, "Ti": 5}, "density_g_per_cm3": 7.161, "youngs_modulus_gpa": 134.787, "mean_coordination": 6.083, "mean_bond_length_angstrom": 2.13, "formation_energy_ev_per_atom": -3.562, "static_dielectric_constant": 19.38, "refractive_index": 2.009, "tauc_gap_ev": 4.421, "bulk_modulus_gpa": 119.931, "shear_modulus_gpa": 51.34, "electronic_dielectric_constant": 3.915, "hse06_gap_between_levels_at_gamma_ev": 4.175, "failures": [], "structure_from_the_learned_potential": {"cubic_cell_side_angstrom": 10.846, "positions_angstrom": {"Al": [[0.531, 8.93, 6.584], [1.202, 7.694, 8.925], [7.488, 1.263, 2.406], [4.358, 2.858, 2.205], [1.326, 4.942, 4.946], [1.466, 2.363, 2.945]], "Hf": [[9.13, 3.272, 8.002], [9.055, 7.717, 9.546], [6.302, 4.757, 3.828], [9.369, 6.215, 6.283], [10.348, 2.583, 0.669], [5.981, 8.634, 8.487], [5.576, 10.399, 5.394], [3.912, 1.961, 9.536], [3.074, 9.997, 8.205], [2.587, 10.539, 3.482], [1.281, 10.478, 0.474], [3.694, 6.566, 2.858], [10.237, 10.784, 4.282], [0.855, 7.856, 3.64], [6.512, 3.297, 0.229], [8.897, 9.422, 1.876], [7.197, 7.997, 4.216], [6.916, 6.523, 0.776], [1.294, 4.34, 8.219], [0.429, 1.125, 8.52]], "O": [[6.014, 2.256, 2.013], [2.113, 6.367, 4.31], [3.89, 1.001, 7.761], [7.855, 6.148, 4.866], [10.752, 7.429, 5.507], [7.95, 9.506, 8.409], [7.246, 10.569, 1.443], [6.84, 0.852, 6.636], [5.382, 6.571, 4.205], [4.407, 4.519, 2.948], [6.896, 4.856, 1.922], [5.673, 3.181, 5.02], [9.207, 1.16, 8.008], [5.903, 1.803, 9.896], [5.988, 5.149, 10.297], [4.862, 7.004, 1.304], [2.138, 4.789, 6.475], [1.967, 6.102, 8.898], [1.178, 10.523, 7.414], [9.21, 0.53, 2.62], [6.933, 8.057, 10.227], [0.413, 9.648, 2.262], [7.467, 7.904, 2.19], [3.031, 3.568, 8.896], [10.195, 5.016, 7.707], [1.089, 9.509, 4.831], [8.309, 3.601, 6.224], [9.03, 9.028, 3.902], [10.47, 2.972, 2.823], [5.645, 9.222, 3.828], [2.894, 8.463, 3.225], [7.947, 6.628, 7.847], [7.908, 3.249, 3.726], [1.869, 9.13, 9.829], [4.702, 9.696, 9.533], [10.396, 4.854, 5.014], [4.686, 9.237, 6.945], [3.755, 0.152, 4.986], [4.242, 3.211, 0.467], [1.849, 3.624, 4.047], [10.497, 0.698, 10.428], [3.236, 1.796, 2.965], [10.47, 8.008, 7.993], [8.287, 2.342, 0.829], [8.706, 6.21, 10.824], [9.38, 1.569, 5.151], [1.164, 1.658, 1.319], [2.115, 8.268, 7.356], [7.214, 9.13, 5.976], [0.816, 2.551, 7.199], [1.092, 0.995, 4.027], [2.981, 10.468, 1.471], [9.844, 9.99, 6.191], [6.843, 0.832, 4.114], [0.215, 4.442, 0.698], [2.068, 6.351, 1.546], [0.129, 7.199, 10.311], [7.676, 3.786, 9.146], [10.686, 3.054, 9.449], [2.232, 0.788, 9.712], [9.376, 9.216, 10.828], [10.355, 7.016, 2.41], [5.18, 6.861, 8.499], [5.606, 4.696, 7.204]], "Sr": [[7.966, 0.399, 10.092], [5.138, 9.431, 1.186], [3.778, 6.616, 6.542], [3.151, 2.439, 5.824], [3.616, 5.534, 10.49]], "Ti": [[7.162, 2.235, 5.335], [8.316, 10.492, 6.949], [6.522, 5.398, 8.415], [0.286, 6.189, 0.975], [9.609, 3.247, 4.366]]}}, "structure_relaxed_by_dft": {"cubic_cell_side_angstrom": 10.8, "positions_angstrom": {"Al": [[0.543, 8.886, 6.49], [1.231, 7.653, 8.843], [7.47, 1.174, 2.369], [4.374, 2.831, 2.218], [1.341, 4.924, 4.931], [1.485, 2.353, 2.932]], "Hf": [[9.144, 3.274, 7.988], [9.041, 7.664, 9.474], [6.313, 4.754, 3.796], [9.335, 6.21, 6.246], [10.32, 2.562, 0.683], [6.05, 8.585, 8.295], [5.542, 10.385, 5.386], [3.918, 1.917, 9.509], [3.097, 9.943, 8.144], [2.597, 10.498, 3.489], [1.278, 10.418, 0.462], [3.68, 6.569, 2.92], [10.196, 10.739, 4.236], [0.882, 7.783, 3.5], [6.512, 3.283, 0.222], [8.899, 9.259, 1.882], [7.119, 7.985, 4.224], [6.835, 6.509, 0.748], [1.284, 4.341, 8.198], [0.461, 1.133, 8.484]], "O": [[6.022, 2.218, 2.012], [2.149, 6.371, 4.391], [3.878, 1.015, 7.707], [7.799, 6.119, 4.843], [10.684, 7.408, 5.408], [8.026, 9.447, 8.381], [7.224, 10.439, 1.435], [6.809, 0.861, 6.62], [5.335, 6.568, 4.214], [4.399, 4.517, 2.909], [6.871, 4.823, 1.869], [5.667, 3.19, 4.968], [9.181, 1.151, 7.989], [5.912, 1.774, 9.851], [5.902, 5.13, 10.238], [4.784, 6.95, 1.288], [2.144, 4.702, 6.453], [2.054, 6.089, 8.81], [1.18, 10.49, 7.358], [9.209, 0.492, 2.547], [6.938, 7.971, 10.111], [0.414, 9.611, 2.261], [7.36, 7.832, 2.196], [2.954, 3.507, 8.929], [10.158, 5.049, 7.709], [1.091, 9.443, 4.751], [8.275, 3.594, 6.234], [8.853, 9.077, 3.942], [10.438, 2.943, 2.812], [5.603, 9.231, 3.813], [2.952, 8.456, 3.227], [7.911, 6.598, 7.81], [7.904, 3.309, 3.73], [1.893, 9.059, 9.778], [4.773, 9.656, 9.41], [10.373, 4.837, 5.004], [4.632, 9.183, 6.873], [3.729, 0.193, 5.015], [4.245, 3.164, 0.478], [1.877, 3.654, 3.976], [10.465, 0.698, 10.375], [3.252, 1.772, 2.976], [10.44, 7.954, 7.912], [8.269, 2.308, 0.83], [8.751, 6.226, 0.121], [9.299, 1.555, 5.117], [1.197, 1.654, 1.304], [2.102, 8.236, 7.285], [7.101, 9.049, 6.072], [0.634, 2.597, 7.149], [1.088, 1.004, 4.015], [2.971, 10.421, 1.459], [9.812, 9.943, 6.152], [6.856, 0.835, 4.101], [0.228, 4.456, 0.751], [1.767, 6.52, 1.783], [0.162, 7.093, 10.197], [7.687, 3.793, 9.162], [10.682, 3.062, 9.45], [2.242, 0.75, 9.666], [9.401, 9.147, 10.767], [10.084, 7.222, 2.364], [5.22, 6.834, 8.367], [5.482, 4.533, 7.257]], "Sr": [[7.953, 0.352, 10.073], [5.091, 9.384, 1.12], [3.72, 6.565, 6.535], [3.252, 2.499, 5.78], [3.48, 5.424, 10.578]], "Ti": [[7.159, 2.234, 5.323], [8.323, 10.482, 6.938], [6.451, 5.339, 8.372], [10.799, 6.205, 0.963], [9.592, 3.237, 4.355]]}}, "run_times": ["melt and quench on the learned potential PET-MAD-S 1.6 (with VASP's single points, to correct its pressure), 6 runs (98 to 100 atoms): 7,037 to 9,686 s each on 4 vCPUs (AMD EPYC).", "r²SCAN+rVV10 relaxation in VASP, 6 runs (98 to 100 atoms): 586 to 8,163 s each on 16 vCPUs (AMD EPYC).", "r²SCAN response to a field in VASP, 4 runs (98 to 100 atoms): 1,034 to 1,722 s each on 16 vCPUs (AMD EPYC, Intel Xeon).", "r²SCAN+rVV10 force constants in VASP, 4 runs (98 to 100 atoms): 625 to 1,190 s each on 16 vCPUs (AMD EPYC, Intel Xeon).", "r²SCAN+rVV10 elastic constants in VASP, 5 runs (98 to 100 atoms): 1,318 to 1,570 s each on 16 vCPUs (AMD EPYC).", "HSE06 levels in VASP, 4 runs (98 to 100 atoms): 182 to 330 s each on 16 vCPUs (AMD EPYC, Intel Xeon).", "r²SCAN optical spectrum in VASP, 4 runs (98 to 100 atoms): 807 to 947 s each on 16 vCPUs (AMD EPYC).", "r²SCAN+rVV10 elastic constants in VASP, with no result: 1,340 s on 16 vCPUs (AMD EPYC)."]}